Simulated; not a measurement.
{"formula": "Sr3La4O9", "space_group": "R3", "property": "effective masses", "method": {"name": "r²SCAN without spin–orbit coupling or phonons, as the bare bands' conductivity masses, averaged over each edge's carriers at 300 K", "program": "The DFT code and BoltzTraP2 26.3.1", "known_error": "We have no test on bands as narrow as its holes', whose masses depend strongly on the functional, and whose real carriers often hop as small polarons, while in our tests the electrons' masses of 12 semiconductors were 8% off HSE06's."}, "notes": ["A carrier's mass is the harmonic mean over directions.", "The distance to the next band is the least at one k-point, among the states within 0.1 eV of the edge.", "The remaining notes are on the crystal's structure and ground state.", "The gap in r²SCAN is typically 20 to 30% too narrow, by our tests."], "values": {"electron_mass_mₑ": 0.66, "electron_masses_by_direction_mₑ": {"in the ab plane": 0.65, "along c": 0.69}, "electron_density_of_states_mass_mₑ": 0.63, "effective_density_of_conduction_states_at_300_K_per_cm3": 1.3e+19, "conduction_bottom_at": "Γ", "distance_to_the_next_conduction_band_eV": 0.99, "hole_mass_mₑ": 3.5, "hole_masses_by_direction_mₑ": {"in the ab plane": 3.0, "along c": 5.2}, "hole_density_of_states_mass_mₑ": 4.1, "effective_density_of_valence_states_at_300_K_per_cm3": 2.1e+20, "valence_top_at": "Γ", "distance_to_the_next_valence_band_eV": 0.12}, "structure": {"cell": {"a": 6.197, "c": 26.864}, "sites": [["Sr", "3a", 0, 0, 0], ["Sr", "3a", 0, 0, 0.1804], ["Sr", "3a", 0, 0, 0.5676], ["La", "3a", 0, 0, 0.3085], ["La", "3a", 0, 0, 0.4365], ["La", "3a", 0, 0, 0.7412], ["La", "3a", 0, 0, 0.8727], ["O", "9b", 0.0002, 0.6186, 0.1522], ["O", "9b", 0.0206, 0.6443, 0.0376], ["O", "9b", 0.0496, 0.3376, 0.9239]], "relaxed_in": "r²SCAN", "starting_structure": "a calculated one from the Alexandria database"}, "ground_state": {"method": "r²SCAN", "program": "dft", "energy_above_hull_meV_per_atom": 113, "magnetic_order": "none"}, "notes_on_the_results": {"notes": ["The remaining notes are on the crystal's structure and ground state.", "Another structure of this formula, one from the Materials Project in space group Cc, lies 74 meV per atom below the crystal."]}, "run_times": {"this_property": ["r²SCAN single point with band energies (16 atoms, 32 k-points, bands at 35 k-points): 20 s on 4 vCPUs (AMD EPYC).", "r²SCAN single point with band energies, 4 runs (16 atoms, 32 k-points): from 24 s (bands at 160 k-points) to 52 s (bands at 320 k-points) on 16 vCPUs (AMD EPYC), summing to 2.3 min.", "BoltzTraP2, band interpolation and Boltzmann transport (16 atoms, 5 bands, 426 irreducible k-points): 3 s on 4 vCPUs (AMD EPYC).", "Together these used 38 vCPU-minutes."]}}